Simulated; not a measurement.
{"formula": "Sr3Fe2O5", "space_group": "Immm", "property": "lattice thermal conductivity", "of": {"temperature_K": 300}, "method": {"name": "the phonons' Boltzmann equation with three-phonon, four-phonon and isotope scattering but none by spins, and wave-like tunnelling between branches, on forces from r²SCAN+U", "program": "The DFT code, phono3py 4.13 and FourPhonon 1.3, with our own scripts for the force constants", "known_error": "In our test of r²SCAN near 300 K on 44 crystals that are bonded in three dimensions, it lay typically 13% above single crystals' measured values and 50% above polycrystals', and one in ten was off by a factor of 2. None of those was a metal or a magnet, or held hydrogen."}, "notes": ["The crystal is taken as perfectly ordered, and any mixing of its elements on one kind of site, as in a solid solution, would usually lower the conductivity, and greatly if their masses differ widely.", "The conductivity is a mean over directions, for the perfect lattice as it is at 0 K, whether or not that survives to this temperature.", "The force constants were fitted to the forces in 64 randomly displaced supercells, with Born charges found by perturbation theory with PBEsol+U, on the crystal as relaxed in that, with a U of 3.5 eV on Fe.", "The strongest bonds set the cubic forces' share, which says little of a loosely held atom.", "The carriers' medians are weighted by the heat that each mode carries, and that of the free path needn't be the product of the other two. These medians follow whichever modes still carry the heat, so more scattering can raise them.", "Branches are counted from the lowest at each wavevector.", "The phonons' mesh has 1,014 wavevectors, and a listed mode's share of the heat is that of all its equivalent wavevectors together. The modes nearest Γ also stand for the longer waves that the mesh misses, so their shares, and those of the lowest frequencies, depend on the mesh.", "Tunnelling between branches is in the conductivity, and is left out of the shares of the heat and of the medians.", "The grains' walls are taken to scatter every phonon. The values by axis within one grain have the bulk crystal's tunnelling.", "An element's sites are numbered in the order in which the structure lists them.", "The heat capacity and the diffusivity too are the vibrations' alone.", "Wavevectors q are in the reciprocal axes of the conventional cell.", "The remaining notes are on the crystal's structure and ground state.", "In our tests on oxides, the gap in r²SCAN with a U missed measured ones by 0.5 eV on average, and was about as often too wide as too narrow.", "r²SCAN+U can choose the wrong magnetic order, or give one to a crystal that really has none."], "caution": "The crystal's structure or ground state is in some doubt; see the notes after the results.", "values": {"conductivity_W_per_m_K": 5.5, "conductivity_by_axis_W_per_m_K": {"a": 4.5, "b": 6.8, "c": 5.2}, "isotopically_pure_conductivity_W_per_m_K": 5.5, "conductivity_in_100_nm_grains_W_per_m_K": 3.9, "conductivity_by_axis_within_one_100_nm_grain_W_per_m_K": {"a": 3.7, "b": 4.8, "c": 3.2}, "frequency_below_which_heat_is_carried_in_100_nm_grains_cm-1": {"50%": 98, "90%": 282}, "percent_of_heat_by_the_lowest_three_branches_in_100_nm_grains": 49, "lattice_thermal_diffusivity_mm2_per_s": 2.2, "isochoric_heat_capacity_MJ_per_m3_K": 2.45, "heat_carriers": {"median_free_path_nm": 21, "median_speed_km_per_s": 3.3, "median_lifetime_ps": 5.7, "percent_of_heat_capacity_that_carries_half_the_heat": 0.93}, "frequency_below_which_heat_is_carried_cm-1": {"50%": 75, "90%": 220}, "percent_of_heat_by_frequency_cm-1": {"0 to 50": 35, "50 to 100": 30, "100 to 150": 16, "150 to 200": 7, "200 to 250": 4, "250 to 300": 2, "300 to 350": 1, "350 to 400": 1, "over 400": 4}, "percent_of_heat_by_branch": {"1": 13, "2": 32, "3": 18, "4": 6, "5": 5, "6": 3, "7 to 30": 23}, "modes_that_carry_the_most_heat": [{"branch": 2, "at": "q = (0, 0, 1/3)", "equivalent_wavevectors": 2, "frequency_cm-1": 23, "speed_km_per_s": 4.2, "lifetime_ps": 260, "percent_of_heat": 7.3}, {"branch": 2, "at": "q = (0, 1/13, 0)", "equivalent_wavevectors": 2, "frequency_cm-1": 28, "speed_km_per_s": 4.2, "lifetime_ps": 180, "percent_of_heat": 6.8}, {"branch": 3, "at": "q = (0, 1/13, 1/3)", "equivalent_wavevectors": 4, "frequency_cm-1": 59, "speed_km_per_s": 6.8, "lifetime_ps": 17, "percent_of_heat": 2.7}, {"branch": 3, "at": "q = (1/13, 1/13, 1/3)", "equivalent_wavevectors": 8, "frequency_cm-1": 66, "speed_km_per_s": 6.0, "lifetime_ps": 8.0, "percent_of_heat": 1.9}, {"branch": 3, "at": "q = (0, 0, 1/3)", "equivalent_wavevectors": 2, "frequency_cm-1": 34, "speed_km_per_s": 6.4, "lifetime_ps": 27, "percent_of_heat": 1.8}, {"branch": 3, "at": "q = (0, 1/13, 0)", "equivalent_wavevectors": 2, "frequency_cm-1": 42, "speed_km_per_s": 6.3, "lifetime_ps": 21, "percent_of_heat": 1.8}, {"branch": 3, "at": "q = (1/13, 0, 0)", "equivalent_wavevectors": 2, "frequency_cm-1": 39, "speed_km_per_s": 5.2, "lifetime_ps": 25, "percent_of_heat": 1.7}, {"branch": 3, "at": "q = (1/13, 0, 1/3)", "equivalent_wavevectors": 4, "frequency_cm-1": 49, "speed_km_per_s": 5.4, "lifetime_ps": 14, "percent_of_heat": 1.5}], "heat_capacity_weighted_anharmonic_linewidth_percent_of_frequency": 3.0, "cubic_forces_at_classical_thermal_displacements_percent_of_harmonic": 15, "four_phonon_percent_of_heat_carrying_phonons_scattering": 7, "tunnelling_percent_of_conductivity": 9}, "structure": {"cell": {"a": 3.502, "b": 3.971, "c": 20.945}, "sites": [["Sr", "2a", 0, 0, 0], ["Sr", "4i", 0, 0, 0.1878], ["Fe", "4i", 0, 0, 0.4036], ["O", "2c", 0.5, 0.5, 0], ["O", "4i", 0, 0, 0.3073], ["O", "4j", 0.5, 0, 0.0955]], "relaxed_in": "r²SCAN+U (U = 2.5 eV on Fe)", "starting_structure": "a calculated one from the Materials Project"}, "ground_state": {"method": "r²SCAN+U", "program": "dft", "energy_above_hull_meV_per_atom": 15, "magnetic_order": "antiferromagnetic"}, "notes_on_the_results": {"notes": ["The forces are those of the antiferromagnetic state that was calculated, at 0 K. Its spins or orbitals then have less symmetry than the crystal, so the fit averages the force constants over their domains, and misses the harmonic forces by 0.7%. Heat that the spins carry is left out, and so is their scattering of phonons. That scattering would lower the lattice's part, above all where the spins are disordered. In our test at 300 K, MnF₂, MnO and MnTe, and NiO and Fe₂O₃ with a U, came out at 0.7 to 1.4 times their measured conductivities, but Cr₂O₃ at 3.4 times.", "The conductivity would be 8% higher without four-phonon scattering, and 1% lower in the relaxation-time approximation.", "Our own correction for the longest sound waves, which phono3py's mesh samples poorly, gives 11% of the conductivity.", "Tunnelling isn't calculated again for the mean values without four-phonon scattering, with one isotope of each element and in grains, but is held at 0.49 W/(m K).", "By the fitted force constants, the lowest optical mode at Γ is 82 cm⁻¹, moving the atoms mostly along a, with 59% of its kinetic energy on Sr (59% on Sr2), 23% on Fe and 18% on O (14% on O3); and the lowest mode of the waves that double the cell, at the zone-boundary point q = (0, 0, 1), is 43 cm⁻¹, moving the atoms mostly along a, with 55% of its kinetic energy on Sr (37% on Sr1 and 18% on Sr2), 28% on Fe and 18% on O.", "A separate calculation of its harmonic spectrum, by frozen waves, found no imaginary mode at its own wavevectors.", "The remaining notes are on the crystal's structure and ground state.", "The lowest calculated mixture of competing phases rests on the fitted energy of Fe, with which that metal's compounds are usually off by 0.1 eV for each of its atoms, and seldom by over 0.3. Alloys and other metal-rich compounds of Fe are left out in r²SCAN+U, and one of them might lower the mixture."]}, "run_times": {"this_property": ["Drawing of randomly displaced supercells: 1 s on 4 vCPUs (Intel Xeon).", "r²SCAN+U single point, 68 runs (spin-polarised): from 25 s (60 atoms, 6 k-points) to 4.0 min (100 atoms, 12 k-points) on 16 vCPUs (AMD EPYC), summing to 90 min.", "PBEsol+U single point, 6 runs (20 atoms, spin-polarised): from 6 s (20 k-points, light settings) to 39 s (160 k-points) on 4 vCPUs, summing to 1.8 min.", "PBEsol+U search for the lowest filling of the orbitals, 2 runs (20 atoms, 10 k-points, spin-polarised, light settings): 3 to 5 s each on 4 vCPUs (AMD EPYC 9R45).", "PBEsol+U relaxation, 2 runs (20 atoms, spin-polarised): 13 s (72 k-points, 2 steps) and 63 s (40 k-points, 6 steps) on 4 vCPUs (AMD EPYC).", "PBEsol+U single point with band energies (20 atoms, 162 k-points, bands at 148 k-points, spin-polarised): 27 s on 16 vCPUs (AMD EPYC).", "PBEsol+U single point with band energies, 2 runs (20 atoms, 162 k-points, spin-polarised): 31 s (bands at 15 k-points) and 38 s (bands at 35 k-points) on 4 vCPUs (Intel Xeon 6975P-C).", "PBEsol+U DFPT permittivity and Born charges with their ground state (20 atoms, 108 k-points, 960-point k-mesh for the field's response in a reduced basis, spin-polarised): 11 min on one H100 GPU.", "phono3py and FourPhonon, phonon Boltzmann transport with three-phonon scattering and randomly sampled four-phonon processes, after a fit of force constants to given forces (10 atoms, 1,014 three-phonon q-points): 5.1 min on 16 vCPUs (AMD EPYC).", "Together these used 26 vCPU-hours and 11 min of an H100."]}}